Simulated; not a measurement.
{"material": "amorphous Si₈₀B₂₀ oxynitride with 72% N", "family": "silicate glasses and oxynitrides", "design": {"base": "Si", "second": "B", "second_percent": 20, "third": null, "third_percent": 0, "fourth": null, "fourth_percent": 0, "nitrogen": 72}, "nominal_atomic_percent": {"B": 8.34, "N": 41.96, "O": 16.32, "Si": 33.37}, "method": "One cell of this glass, which learned potentials quenched from the melt and DFT then relaxed. One cell's values scatter about the glass's. Springs kept the hot anions from pairing. So fast a quench leaves more disorder than a real glass has, and the composition may really crystallise or unmix. VASP then calculated the cells in r²SCAN+rVV10 at one k-point, without spin. A cell counts as relaxed if no force is over 0.15 eV/Å. A learned potential proposes how the ions follow a strain or a field, and directions in which it slides are pinned. That can leave one cell's modulus a fifth too high. The moduli are Voigt's averages, an upper bound. Neighbours are counted within 1.32 times the cation's usual distance to its three nearest anions, and their means are over the cations. The mean bond length averages each kind of bond's median. The formation energy is from the elements' crystals and molecules, whose runs had their own cutoff and k-meshes, with no correction. The electrons' responses are plain r²SCAN's. The spectrum is of independent electrons on a finer mesh, with the empty bands raised by HSE06's shift. Tauc's line is fitted where α is 30,000 to 200,000 per cm, and no gap is given where it ends well below the cells' lowest transitions. The index is at 633 nm, from ε∞ in a finite field, with that spectrum's dispersion.", "check_against_measurements": {"summary": "Against measurements on dense films and bulk glasses of oxides and oxynitrides, this method's mean error, and its root-mean-square error in a change, were: density 1% low and 5% (45 cases); Young's modulus 18% low and 21% (29 cases); index 1% high and 3% (34 cases); dielectric constant κ 3% low and 37% (76 cases); Tauc gap 13% low and 23% (31 cases, and 1 with no value). Over amorphous materials of all sorts, they were 1% high and 2% for 50 bond lengths, and 1% high and 13% for 53 coordination numbers. No formation energy or thermal conductivity was compared.", "properties": {"density": {"bar": "met", "least_change_taken_as_resolved": "12%"}, "Young's modulus": {"bar": "missed, with an error in a change of 21% (23% among films), against a bar of 11% and 64% for predicting no change", "least_change_taken_as_resolved": "26%"}, "refractive index": {"bar": "missed, with an error in a change of 4.1% among films, against a bar of 3.5% and 19% for predicting no change", "least_change_taken_as_resolved": "7%"}, "dielectric constant κ": {"bar": "missed, with an error in a change of 37% (45% among films), against a bar of 15% and 90% for predicting no change", "least_change_taken_as_resolved": "45%"}, "Tauc gap": {"bar": "missed, with an error in a change of 23%, against a bar of 9% and 39% for predicting no change", "least_change_taken_as_resolved": "26%"}, "mean bond length": {"bar": "missed, with an error in a change of 2.7% among films, against a bar of 2% and 22% for predicting no change", "least_change_taken_as_resolved": "4%"}, "mean coordination number": {"bar": "missed, with an error in a change of 13% (15% among films), against a bar of 10% and 69% for predicting no change", "least_change_taken_as_resolved": "17%"}}}, "atoms_in_the_cell": {"B": 9, "N": 43, "O": 17, "Si": 34}, "density_g_per_cm3": 2.874, "youngs_modulus_gpa": 221.802, "mean_coordination": 3.814, "mean_bond_length_angstrom": 1.675, "formation_energy_ev_per_atom": -1.498, "static_dielectric_constant": 6.893, "refractive_index": 1.904, "tauc_gap_ev": 4.243, "bulk_modulus_gpa": 152.67, "shear_modulus_gpa": 88.166, "electronic_dielectric_constant": 3.534, "hse06_gap_between_levels_at_gamma_ev": 4.005, "failures": [], "structure_from_the_learned_potential": {"cubic_cell_side_angstrom": 10.368, "positions_angstrom": {"B": [[7.921, 0.124, 2.757], [0.706, 4.199, 7.429], [2.097, 0.254, 1.611], [5.837, 9.145, 2.782], [3.758, 2.626, 4.788], [1.862, 1.408, 3.937], [1.105, 0.393, 5.61], [8.208, 1.993, 4.692], [0.856, 8.32, 1.263]], "N": [[5.149, 7.999, 0.579], [3.849, 2.47, 6.205], [4.261, 1.213, 8.343], [4.851, 10.15, 5.751], [1.475, 0.544, 2.866], [0.709, 7.643, 10.312], [1.52, 0.326, 8.887], [1.547, 9.525, 0.925], [6.336, 3.181, 7.239], [3.183, 0.93, 0.868], [0.4, 4.518, 6.056], [7.529, 4.09, 2.366], [7.402, 6.575, 0.93], [1.687, 2.61, 9.781], [0.968, 1.746, 5.034], [4.017, 6.301, 9.272], [7.874, 8.539, 9.799], [6.711, 5.811, 8.654], [4.916, 10.201, 2.769], [8.606, 1.652, 6.086], [2.944, 8.697, 8.869], [0.379, 2.758, 7.523], [8.91, 3.227, 4.461], [9.523, 0.785, 9.718], [7.181, 0.631, 8.32], [0.566, 8.204, 2.712], [6.513, 7.664, 5.838], [9.313, 0.151, 2.315], [4.15, 3.988, 8.705], [7.439, 1.312, 3.59], [1.837, 6.601, 4.711], [5.276, 2.497, 1.987], [1.307, 5.201, 8.462], [7.148, 9.36, 2.229], [5.46, 7.798, 3.148], [2.246, 10.345, 6.433], [0.172, 9.736, 5.078], [3.305, 1.418, 4.111], [3.728, 7.832, 6.463], [9.516, 7.186, 5.672], [4.959, 5.358, 2.031], [5.437, 8.926, 8.3], [7.395, 5.897, 4.288]], "O": [[2.659, 3.653, 1.753], [2.92, 7.119, 2.173], [3.167, 5.233, 6.692], [2.951, 8.945, 4.041], [8.371, 3.268, 8.416], [1.031, 8.13, 7.174], [3.981, 3.725, 4.037], [7.785, 1.813, 1.034], [9.199, 9.309, 7.552], [5.604, 0.377, 0.15], [9.915, 5.449, 3.657], [0.028, 2.542, 1.372], [8.129, 5.28, 6.662], [0.68, 4.972, 0.653], [4.579, 6.033, 4.741], [9.275, 6.045, 9.212], [6.121, 4.265, 0.107]], "Si": [[7.676, 2.043, 7.454], [0.452, 5.995, 9.765], [4.761, 0.946, 1.463], [4.163, 3.817, 2.401], [5.961, 6.782, 4.402], [8.48, 9.951, 8.883], [7.412, 4.459, 7.82], [5.279, 5.117, 9.37], [7.878, 6.736, 9.619], [0.169, 9.823, 3.288], [10.11, 2.813, 5.78], [4.515, 7.028, 1.921], [1.533, 9.118, 9.668], [9.346, 1.324, 1.013], [8.47, 4.66, 3.678], [5.283, 8.623, 6.58], [2.504, 8.771, 7.195], [0.274, 5.905, 5.06], [6.59, 5.128, 1.416], [3.293, 6.408, 5.622], [3.002, 5.239, 8.302], [7.927, 6.615, 5.767], [6.995, 2.46, 2.316], [3.987, 10.202, 4.185], [1.296, 3.468, 0.834], [4.727, 2.903, 7.583], [6.942, 8.269, 0.884], [10.075, 8.631, 6.329], [3.719, 0.818, 6.607], [5.654, 0.177, 8.901], [2.051, 7.717, 3.431], [4.401, 7.966, 9.368], [0.466, 1.701, 8.865], [2.772, 1.293, 9.602]]}}, "structure_relaxed_by_dft": {"cubic_cell_side_angstrom": 10.363, "positions_angstrom": {"B": [[7.907, 0.126, 2.757], [0.703, 4.199, 7.428], [2.076, 0.255, 1.603], [5.836, 9.135, 2.78], [3.752, 2.629, 4.789], [1.87, 1.412, 3.926], [1.106, 0.392, 5.623], [8.202, 1.994, 4.687], [0.831, 8.329, 1.265]], "N": [[5.147, 7.994, 0.583], [3.846, 2.471, 6.206], [4.261, 1.208, 8.337], [4.849, 10.139, 5.743], [1.477, 0.546, 2.867], [0.721, 7.63, 10.306], [1.509, 0.323, 8.864], [1.486, 9.55, 0.905], [6.33, 3.186, 7.247], [3.179, 0.901, 0.852], [0.404, 4.519, 6.056], [7.524, 4.087, 2.367], [7.394, 6.566, 0.922], [1.683, 2.605, 9.78], [0.981, 1.745, 5.036], [4.014, 6.3, 9.266], [7.874, 8.536, 9.793], [6.704, 5.811, 8.645], [4.91, 10.185, 2.75], [8.602, 1.667, 6.09], [2.955, 8.708, 8.875], [0.382, 2.757, 7.521], [8.913, 3.228, 4.455], [9.509, 0.786, 9.717], [7.179, 0.636, 8.316], [0.566, 8.209, 2.718], [6.527, 7.671, 5.829], [9.3, 0.167, 2.331], [4.144, 3.984, 8.705], [7.424, 1.316, 3.594], [1.856, 6.594, 4.707], [5.262, 2.501, 1.979], [1.302, 5.199, 8.465], [7.15, 9.352, 2.24], [5.457, 7.793, 3.148], [2.251, 10.33, 6.43], [0.175, 9.732, 5.088], [3.314, 1.419, 4.111], [3.741, 7.816, 6.475], [9.529, 7.179, 5.669], [4.955, 5.352, 2.028], [5.439, 8.925, 8.298], [7.411, 5.899, 4.276]], "O": [[2.649, 3.651, 1.749], [2.917, 7.11, 2.164], [3.161, 5.219, 6.693], [2.946, 8.942, 4.038], [8.374, 3.275, 8.419], [1.039, 8.125, 7.182], [3.953, 3.734, 4.034], [7.769, 1.814, 1.034], [9.192, 9.302, 7.544], [5.611, 0.365, 0.154], [9.927, 5.445, 3.655], [0.018, 2.545, 1.37], [8.124, 5.279, 6.649], [0.656, 4.965, 0.656], [4.606, 6.018, 4.762], [9.263, 6.034, 9.207], [6.119, 4.259, 0.099]], "Si": [[7.674, 2.049, 7.455], [0.445, 5.988, 9.761], [4.754, 0.941, 1.456], [4.154, 3.815, 2.397], [5.974, 6.78, 4.394], [8.475, 9.946, 8.879], [7.411, 4.465, 7.815], [5.273, 5.113, 9.36], [7.866, 6.73, 9.61], [0.164, 9.828, 3.298], [10.117, 2.816, 5.774], [4.514, 7.023, 1.923], [1.525, 9.115, 9.653], [9.333, 1.325, 1.017], [8.479, 4.653, 3.671], [5.29, 8.622, 6.58], [2.517, 8.764, 7.197], [0.294, 5.901, 5.056], [6.586, 5.119, 1.414], [3.308, 6.398, 5.626], [2.996, 5.235, 8.306], [7.936, 6.617, 5.754], [6.982, 2.461, 2.318], [3.99, 10.197, 4.169], [1.287, 3.466, 0.831], [4.72, 2.9, 7.584], [6.942, 8.264, 0.89], [10.078, 8.623, 6.331], [3.718, 0.816, 6.593], [5.657, 0.178, 8.9], [2.05, 7.712, 3.424], [4.405, 7.963, 9.368], [0.462, 1.698, 8.863], [2.764, 1.28, 9.588]]}}, "run_times": ["melt and quench on the learned potential PET-MAD-S 1.6 (with VASP's single points, to correct its pressure), 6 runs (98 to 103 atoms): 6,531 to 7,453 s each on 4 vCPUs (AMD EPYC).", "r²SCAN+rVV10 relaxation in VASP, 6 runs (98 to 103 atoms): 173 to 989 s each on 16 vCPUs (AMD EPYC, Intel Xeon).", "r²SCAN response to a field in VASP, 4 runs (98 to 103 atoms): 628 to 1,285 s each on 16 vCPUs (AMD EPYC).", "r²SCAN+rVV10 force constants in VASP, 4 runs (98 to 103 atoms): 352 to 701 s each on 16 vCPUs (AMD EPYC, Intel Xeon).", "r²SCAN+rVV10 elastic constants in VASP, 6 runs (98 to 103 atoms): 517 to 2,594 s each on 16 vCPUs (AMD EPYC, Intel Xeon).", "HSE06 levels in VASP, 4 runs (98 to 103 atoms): 84 to 173 s each on 16 vCPUs (AMD EPYC, Intel Xeon).", "r²SCAN optical spectrum in VASP, 4 runs (98 to 103 atoms): 356 to 730 s each on 16 vCPUs (AMD EPYC, Intel Xeon)."]}